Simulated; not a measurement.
{"formula": "Li2CdGeS4", "space_group": "Pmn2_1", "property": "elastic stiffness", "method": {"name": "r²SCAN, from the stresses under strains of about 1% with the atoms relaxed, at 0 K", "program": "dft", "known_error": "In our tests of r²SCAN on semiconductors and insulators without moments, the bulk modulus was typically 6% from the measured one (167 crystals), and the shear modulus 4%, mostly too high (57)."}, "notes": ["The constants are the independent ones, in Voigt's notation, with x along a and y in the plane of a and b.", "The first three moduli are a polycrystal's, as Hill's means of Reuss's and Voigt's bounds, and they give the sound speeds and the Debye temperature. The hydrostatic bulk modulus is a single crystal's, in the limit of zero pressure. The minimum conductivity is Cahill's estimate of what vibrations alone would carry in the same solid fully disordered, at high temperature, and isn't the crystal's.", "An elastically stable crystal can still have unstable vibrations.", "The remaining notes are on the crystal's structure and ground state.", "The gap in r²SCAN is typically 20 to 30% too narrow, by our tests."], "values": {"bulk_modulus_GPa": 42.3, "shear_modulus_GPa": 18.0, "young_modulus_GPa": 47.3, "poisson_ratio": 0.31, "elastically_stable": true, "elastic_constants_GPa": {"C11": 82.4, "C12": 31.5, "C13": 27.0, "C22": 58.5, "C23": 25.0, "C33": 77.5, "C44": 15.3, "C55": 16.4, "C66": 15.4}, "density_g_per_cm3": 3.18, "hydrostatic_bulk_modulus_GPa": 41.8, "bulk_modulus_bounds_GPa": [41.8, 42.8], "shear_modulus_bounds_GPa": [17.6, 18.4], "universal_anisotropy_index": 0.25, "bulk_over_shear_modulus": 2.35, "young_moduli_along_x_y_z_GPa": [62.7, 43.3, 64.0], "linear_compressibilities_along_x_y_z_per_TPa": [5.51, 10.9, 7.45], "longitudinal_sound_speed_km_per_s": 4.56, "transverse_sound_speed_km_per_s": 2.38, "mean_sound_speed_km_per_s": 2.66, "debye_temperature_K": 286, "minimum_lattice_thermal_conductivity_W_per_m_K": 0.67}, "structure": {"cell": {"a": 7.775, "b": 6.856, "c": 6.403}, "sites": [["Li", "4b", 0.2462, 0.1703, 0], ["Cd", "2a", 0, 0.3513, 0.4987], ["Ge", "2a", 0, 0.6738, 1.001], ["S", "2a", 0, 0.365, 0.8981], ["S", "2a", 0, 0.6926, 0.3473], ["S", "4b", 0.2289, 0.8319, 0.8797]], "relaxed_in": "r²SCAN", "starting_structure": "a measured one from the Crystallography Open Database"}, "ground_state": {"method": "r²SCAN", "program": "dft", "energy_above_hull_meV_per_atom": 0, "magnetic_order": "none"}, "run_times": {"this_property": ["r²SCAN relaxation in a fixed cell for the elastic constants, 7 runs (16 atoms, 54 k-points): from 11 s (3 steps) to 46 s (5 steps) on 16 vCPUs, summing to 2.5 min."]}}